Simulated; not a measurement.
{"formula": "CaWO4", "space_group": "I4_1/a", "property": "electronic permittivity and Born charges", "method": {"name": "HSE06 perturbation theory, with the ions held, on the structure from r²SCAN", "program": "dft", "known_error": "In our tests of HSE06 on 19 crystals without moments, the electronic permittivity was typically 2% from the measured one, and at worst 35% too low."}, "notes": ["The indices and the reflectance, at normal incidence, hold well below the gap and above the vibrations, and the polarisability is by Clausius and Mossotti's relation. A single permittivity is a mean over directions, and the single index and the reflectance follow from the mean electronic permittivity. The principal indices are listed lowest first, and the birefringence is their spread.", "Tensors have x along a and y in the plane of a and b, and a Born tensor is that of the atom at its site's listed position, with a row for each direction of the field.", "The structure's stability wasn't tested in HSE06.", "The values leave out spin–orbit coupling.", "The remaining notes are on the crystal's structure and ground state.", "In a wide-gap oxide of Ti, V, Nb, Ta, Mo or W, the gap in r²SCAN is typically 0 to 15% below the measured edge of absorption, by our tests."], "structure": {"origin_choice": 2, "cell": {"a": 5.241, "c": 11.345}, "sites": [["Ca", "4a", 0, 0.25, 0.125], ["W", "4b", 0, 0.25, 0.625], ["O", "16f", 0.1539, 0.0086, 0.7109]], "relaxed_in": "r²SCAN", "starting_structure": "a measured one from the Crystallography Open Database"}, "values": {"electronic_permittivity": 3.45, "refractive_index": 1.86, "principal_refractive_indices": [1.855, 1.855, 1.866], "birefringence": 0.011, "reflectance_below_the_gap": 0.09, "electronic_polarisability_Å3_per_formula_unit": 8.37, "electronic_permittivity_tensor": [[3.44, 0, 0], [0, 3.44, 0], [0, 0, 3.48]], "born_charges_e": [{"site": "Ca", "mean": 2.8, "tensor": [[2.88, -0.15, 0], [0.15, 2.88, 0], [0, 0, 2.63]]}, {"site": "W", "mean": 4.73, "tensor": [[4.59, 0.24, 0], [-0.24, 4.59, 0], [0, 0, 5.0]]}, {"site": "O", "mean": -1.88, "tensor": [[-1.64, 0.67, -0.66], [0.72, -2.1, 0.68], [-0.53, 0.8, -1.91]]}]}, "measured": ["The measured refractive index is 1.892, for light of 2,000 nm polarised along c, by minimum deviation in a prism, on a single crystal (Bond, Journal of Applied Physics, 1965).", "The measured refractive index is 1.879, for light of 2,000 nm polarised in the basal plane, by minimum deviation in a prism, on a single crystal (Bond, Journal of Applied Physics, 1965).", "An index that is measured with visible or near-infrared light lies above its long-wavelength limit, and the more so the nearer the light is to the gap.", "Measured: electronic permittivity 3.4 (in the basal plane).", "Measured: electronic permittivity 3.75 (scheelite, along c).", "Measured: electronic permittivity 3.5 (single crystal, along c).", "Measured: refractive index 1.918 (scheelite, at 589 nm).", "Measured: refractive index 1.926 (scheelite, at 589 nm, mean of highest and lowest indices).", "Measured: size of the birefringence 0.016 (scheelite, at 589 nm, natural).", "Measured: size of the birefringence 0.017 (scheelite, single crystal, natural gem mineral).", "Measured: size of the birefringence 0.016 (scheelite, single crystal, at 589 nm)."], "ground_state": {"method": "r²SCAN", "program": "dft", "energy_above_hull_meV_per_atom": 0, "magnetic_order": "none"}, "notes_on_the_results": {"notes": ["The remaining notes are on the crystal's structure and ground state.", "An estimate puts this formula's other structure higher. It rests on a stored DFT result in the DFT code's r²SCAN+rVV10, shifted by a fit to the scale of the DFT code's r²SCAN. Only the shift depends on a structure that a learned potential relaxed."]}, "run_times": {"this_property": ["HSE06 single point (12 atoms, 16 k-points): 11 s on 16 vCPUs (Intel Xeon).", "HSE06 DFPT permittivity and Born charges with their ground state (12 atoms, 16 k-points): 2.4 min on 16 vCPUs (Intel Xeon).", "Together these used 42 vCPU-minutes."]}}